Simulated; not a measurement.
{"material": "amorphous SiO₂/largely crystalline HfO₂ with an oxide layer of 75% Mg and 25% V", "family": "dipole layers between amorphous silica and largely crystalline hafnia", "design": {"dopant": "V", "codopant": "Mg", "share": 75}, "added_cations_1e14_per_cm2": {"Mg": 5.44, "V": 1.81}, "method": "Learned potentials made this structure. NEP89 quenched the two films, and PET-MAD relaxed them, and then, with every mass set to 25 u, melted the middle of the stack at 5000 K, held it at 3200 K for 4.5 ps, cooled it to 1400 K in 9 ps and then to 100 K, and relaxed it. r²SCAN at 500 eV (PAW, Γ point, dipole correction) then relaxed it for up to 12 steps, towards 0.12 eV/Å. Atoms tagged 0 stayed where the potentials put them, and those tagged 2 moved as one body. The undoped stacks' and crystalline oxides' values were calculated beforehand in the DFT code, with the same PAW files. A threshold shift is the vacuum step of a blank, which is the same stack with a layer of HfO₂, less this stack's.", "check_against_measurements": "This method missed its check: for six elements, differences between mean shifts were 0.32 V off, where 0.25 was allowed and predicting no change gives 0.44. That supports a large change's direction, and not its size. The other quantities are unchecked. No measured shift was compared for V.", "limits": "There is no silicon channel, gate metal or fixed charge, and the layer was put at the interface by hand. The potentials have no explicit long-range electrostatics. PET-MAD's energies favour large dipoles more than r²SCAN's do, so it probably exaggerates differences between layers. The slab's free faces can set its gap. The melt's height is fixed by an assumed volume for each oxide, which the added thickness mostly repeats.", "note": "This is one small glass. Its step scatters from glass to glass by 0.6 to 1.2 V, depending on the layer, so only the mean of many is a prediction. A state's shares are as the DFT code divides it among the atoms, and another division would give other shares.", "zero_of_the_shifts": "The blank only adds HfO₂ to HfO₂, which should shift nothing, yet its vacuum step lies 0.26 ± 0.05 V from that of the stack with no layer, for an unknown cause. So the zero of these shifts is unsure by about that much, and those from the blank were mostly more negative than the measured ones.", "threshold_shift_of_all_cells_V": {"mean": -0.298, "standard_error": 0.081, "cells": 127, "mean_from_the_stack_with_no_layer": -0.029}, "r2SCAN": {"vacuum_step_hafnia_less_silica_eV": -0.697, "slab_gap_eV": 2.492, "highest_filled_state_shares": {"Si": 0.0, "O": 0.94, "Hf": 0.05, "Mg": 0.01, "V": 0.0}, "lowest_empty_state_shares": {"Si": 0.0, "O": 0.27, "Hf": 0.01, "Mg": 0.02, "V": 0.7}, "threshold_shift_V": -1.082, "largest_force_left_eV_per_angstrom": 0.066, "dopants": {"Mg": {"effective_coordination_number": 4.13, "oxygen_bond_angstrom": 2.019, "share_of_its_oxygens_on_Si": 0.43, "share_of_its_oxygens_on_Hf": 0.48}, "V": {"effective_coordination_number": 3.78, "oxygen_bond_angstrom": 1.7, "share_of_its_oxygens_on_Si": 0.38, "share_of_its_oxygens_on_Hf": 0.12}}, "Si_O_Si_bridges": 41, "oxygens_on_one_Si": 14, "O_O_bonds": 0}, "structure_from_the_learned_potentials": {"cell_angstrom": [10.5, 10.5, 29.0], "elements": "Si O O Si O O O O O O O O O O Si O O O O Si O Si O Si O O O Si O O Si O Si Si O O O O O Si O O Si Si Si Si Si O O O O O O Si Si O O O Si Si Si Si O O O O O O Si Si O O O O O Hf O O Hf Hf O O O Hf Hf O Hf O Hf O O Hf O O O O O O O O O O Hf Hf O Hf O Hf Hf Hf O O Hf O O O O O O O O Hf O O O O O O Hf O O Hf O Hf Hf O Hf O Hf Hf Hf O O O O O O O Mg O Mg Mg O O O Mg Mg V Mg O O O V", "tags": "0110000011001011011111110101001001100110111010111110011011000011000001101222211212122212221112222212212111211111211122111211212112221111222121221111111111111111111", "positions_angstrom": [[5.218, 5.362, 8.193], [0.406, 6.149, 12.749], [7.8, 6.426, 9.622], [4.324, 3.213, 6.304], [1.137, 1.319, 6.12], [6.629, 0.207, 6.323], [0.399, 10.289, 8.274], [4.559, 6.758, 7.634], [10.128, 5.243, 10.341], [3.271, 3.01, 10.238], [2.836, 3.386, 5.662], [2.194, 7.564, 6.85], [1.125, 8.756, 10.121], [7.838, 1.337, 8.44], [2.025, 2.288, 9.495], [0.154, 10.127, 15.207], [4.456, 1.588, 6.433], [9.07, 9.24, 9.904], [5.523, 7.516, 11.044], [8.173, 9.697, 11.196], [5.476, 5.347, 9.783], [2.523, 9.585, 9.952], [2.36, 0.68, 9.72], [8.189, 3.292, 15.222], [0.028, 6.51, 5.702], [9.382, 3.17, 12.018], [10.154, 7.907, 7.855], [9.865, 3.611, 10.561], [5.563, 3.87, 5.428], [4.366, 4.037, 7.727], [9.35, 1.754, 12.808], [4.326, 9.26, 6.482], [7.028, 4.199, 6.13], [8.884, 5.273, 9.217], [0.348, 1.35, 13.25], [3.38, 8.829, 8.846], [7.637, 2.713, 6.338], [3.356, 9.236, 11.344], [3.828, 3.563, 15.3], [1.472, 2.885, 6.399], [7.194, 5.658, 12.016], [8.03, 8.45, 12.14], [0.048, 8.516, 15.032], [0.607, 7.782, 6.532], [4.287, 7.977, 11.955], [0.201, 0.11, 6.653], [0.956, 1.007, 14.737], [1.421, 8.229, 14.151], [8.454, 2.152, 14.094], [8.765, 2.937, 16.632], [4.0, 1.337, 12.161], [1.792, 2.91, 7.99], [9.182, 0.542, 6.342], [6.524, 6.25, 10.679], [6.445, 0.88, 9.375], [9.522, 5.233, 7.751], [5.78, 2.129, 10.199], [0.611, 2.643, 10.215], [10.381, 8.952, 9.087], [7.81, 1.194, 6.838], [5.103, 0.162, 6.874], [3.623, 8.076, 7.421], [8.54, 3.692, 9.57], [6.82, 10.253, 10.465], [5.194, 0.178, 8.482], [0.514, 9.245, 5.818], [6.644, 5.122, 7.425], [0.252, 3.848, 5.926], [9.777, 5.136, 6.164], [4.535, 2.532, 11.192], [5.467, 9.78, 17.794], [8.309, 4.967, 5.442], [1.753, 1.873, 18.145], [5.447, 8.426, 21.747], [5.448, 5.707, 21.563], [1.95, 6.961, 23.144], [1.95, 5.708, 21.563], [7.245, 8.072, 16.13], [9.011, 5.688, 19.319], [5.445, 1.706, 23.136], [7.068, 9.719, 19.926], [3.695, 0.413, 23.501], [3.724, 9.622, 19.886], [7.196, 9.544, 22.033], [0.198, 4.298, 22.05], [1.944, 3.181, 21.754], [3.82, 8.513, 18.118], [7.194, 2.853, 23.57], [8.944, 1.706, 23.139], [8.947, 3.184, 21.757], [3.104, 6.692, 18.357], [5.575, 7.847, 15.013], [1.965, 4.42, 17.708], [7.196, 8.108, 23.566], [1.94, 0.457, 21.549], [8.951, 5.712, 21.569], [8.944, 0.459, 21.55], [1.949, 8.428, 21.746], [8.771, 7.68, 19.171], [0.195, 2.852, 23.572], [5.445, 0.455, 21.549], [8.491, 4.877, 14.813], [3.697, 4.296, 22.043], [2.09, 0.468, 19.432], [0.145, 4.494, 19.916], [5.532, 5.53, 19.273], [3.699, 8.109, 23.565], [1.858, 5.547, 19.434], [8.717, 6.369, 16.157], [0.206, 3.139, 17.441], [7.436, 6.175, 17.771], [3.765, 4.548, 19.874], [5.448, 6.96, 23.145], [9.821, 5.243, 17.45], [5.507, 7.477, 19.027], [3.778, 1.646, 19.699], [7.194, 0.411, 23.505], [3.7, 5.664, 23.518], [2.549, 0.853, 14.417], [8.811, 9.865, 17.943], [5.669, 6.081, 14.5], [3.698, 9.544, 22.029], [7.245, 4.727, 19.909], [4.044, 7.75, 16.199], [7.198, 5.664, 23.523], [3.232, 6.808, 12.331], [8.948, 8.43, 21.755], [0.192, 10.052, 19.904], [8.697, 0.754, 19.444], [5.448, 3.18, 21.751], [0.205, 5.665, 23.526], [1.944, 1.706, 23.137], [9.856, 2.162, 18.912], [5.469, 0.628, 19.4], [7.157, 8.458, 18.194], [0.567, 7.036, 19.391], [0.199, 9.546, 22.031], [0.192, 0.411, 23.506], [8.95, 6.963, 23.151], [10.492, 8.661, 18.417], [7.197, 4.298, 22.048], [1.952, 9.418, 18.016], [3.695, 2.854, 23.566], [0.202, 8.109, 23.565], [8.772, 0.543, 11.927], [4.914, 2.161, 17.302], [6.512, 3.36, 15.133], [9.333, 7.605, 14.436], [3.122, 5.745, 16.528], [4.82, 3.625, 12.371], [8.88, 6.788, 12.657], [6.16, 4.642, 13.347], [7.019, 1.78, 19.3], [4.931, 4.811, 17.379], [4.737, 8.767, 13.338], [3.52, 2.528, 13.672], [3.306, 3.052, 18.448], [1.805, 6.635, 13.45], [3.418, 10.285, 13.069], [10.44, 7.817, 16.528], [0.689, 2.242, 15.709], [2.155, 5.682, 14.761], [5.153, 3.448, 16.294]]}, "structure_after_r2SCAN": {"cell_angstrom": [10.5, 10.5, 29.0], "elements": "Si O O Si O O O O O O O O O O Si O O O O Si O Si O Si O O O Si O O Si O Si Si O O O O O Si O O Si Si Si Si Si O O O O O O Si Si O O O Si Si Si Si O O O O O O Si Si O O O O O Hf O O Hf Hf O O O Hf Hf O Hf O Hf O O Hf O O O O O O O O O O Hf Hf O Hf O Hf Hf Hf O O Hf O O O O O O O O Hf O O O O O O Hf O O Hf O Hf Hf O Hf O Hf Hf Hf O O O O O O O Mg O Mg Mg O O O Mg Mg V Mg O O O V", "tags": "0110000011001011011111110101001001100110111010111110011011000011000001101222211212122212221112222212212111211111211122111211212112221111222121221111111111111111111", "positions_angstrom": [[5.218, 5.362, 8.193], [0.486, 6.086, 12.73], [7.805, 6.428, 9.582], [4.324, 3.213, 6.304], [1.137, 1.319, 6.12], [6.629, 0.207, 6.323], [0.399, 10.289, 8.274], [4.559, 6.758, 7.634], [10.098, 5.23, 10.357], [3.269, 3.009, 10.24], [2.836, 3.386, 5.662], [2.194, 7.564, 6.85], [1.123, 8.76, 10.123], [7.838, 1.337, 8.44], [2.024, 2.29, 9.496], [0.206, 10.112, 15.112], [4.456, 1.588, 6.433], [9.062, 9.244, 9.883], [5.557, 7.529, 10.987], [8.175, 9.667, 11.189], [5.486, 5.336, 9.777], [2.524, 9.586, 9.951], [2.356, 0.68, 9.718], [8.288, 3.266, 15.202], [0.028, 6.51, 5.702], [9.346, 3.114, 11.989], [10.154, 7.907, 7.855], [9.846, 3.591, 10.551], [5.563, 3.87, 5.428], [4.366, 4.037, 7.727], [9.401, 1.706, 12.798], [4.326, 9.26, 6.482], [7.028, 4.199, 6.13], [8.877, 5.261, 9.209], [0.432, 1.361, 13.186], [3.38, 8.829, 8.846], [7.637, 2.713, 6.338], [3.371, 9.23, 11.33], [3.93, 3.551, 15.255], [1.472, 2.885, 6.399], [7.226, 5.625, 11.965], [8.035, 8.38, 12.083], [0.114, 8.498, 14.956], [0.607, 7.782, 6.532], [4.329, 7.977, 11.914], [0.201, 0.11, 6.653], [1.014, 0.999, 14.686], [1.496, 8.184, 14.099], [8.551, 2.082, 14.117], [8.831, 2.934, 16.634], [4.044, 1.329, 12.14], [1.792, 2.91, 7.99], [9.182, 0.542, 6.342], [6.546, 6.25, 10.651], [6.451, 0.882, 9.373], [9.522, 5.233, 7.751], [5.788, 2.144, 10.172], [0.608, 2.647, 10.211], [10.381, 8.952, 9.087], [7.81, 1.194, 6.838], [5.103, 0.162, 6.874], [3.623, 8.076, 7.421], [8.534, 3.678, 9.544], [6.832, 10.272, 10.478], [5.194, 0.178, 8.482], [0.514, 9.245, 5.818], [6.644, 5.122, 7.425], [0.252, 3.848, 5.926], [9.777, 5.136, 6.164], [4.549, 2.535, 11.174], [5.578, 9.784, 17.716], [8.309, 4.967, 5.442], [1.872, 1.869, 18.054], [5.565, 8.428, 21.673], [5.566, 5.709, 21.489], [2.068, 6.964, 23.07], [2.067, 5.71, 21.489], [7.358, 8.076, 16.059], [9.128, 5.699, 19.254], [5.563, 1.708, 23.062], [7.182, 9.72, 19.848], [3.813, 0.415, 23.427], [3.832, 9.624, 19.808], [7.314, 9.546, 21.959], [0.315, 4.301, 21.976], [2.062, 3.183, 21.68], [3.933, 8.518, 18.043], [7.311, 2.855, 23.496], [9.062, 1.708, 23.065], [9.064, 3.186, 21.684], [3.209, 6.708, 18.304], [5.696, 7.858, 14.952], [2.074, 4.423, 17.641], [7.314, 8.11, 23.492], [2.058, 0.46, 21.475], [9.069, 5.714, 21.495], [9.061, 0.461, 21.476], [2.067, 8.43, 21.672], [8.872, 7.687, 19.1], [0.312, 2.855, 23.498], [5.563, 0.457, 21.475], [8.623, 4.832, 14.76], [3.814, 4.298, 21.969], [2.192, 0.465, 19.351], [0.262, 4.482, 19.828], [5.65, 5.545, 19.219], [3.816, 8.112, 23.491], [1.97, 5.545, 19.367], [8.811, 6.347, 16.099], [0.302, 3.137, 17.408], [7.542, 6.177, 17.707], [3.882, 4.547, 19.799], [5.565, 6.962, 23.071], [9.922, 5.232, 17.375], [5.617, 7.482, 18.949], [3.887, 1.642, 19.615], [7.311, 0.414, 23.432], [3.818, 5.667, 23.444], [2.609, 0.837, 14.396], [8.929, 9.862, 17.863], [5.813, 6.093, 14.456], [3.816, 9.546, 21.955], [7.36, 4.736, 19.84], [4.169, 7.729, 16.132], [7.316, 5.667, 23.449], [3.298, 6.787, 12.278], [9.066, 8.433, 21.681], [0.307, 10.028, 19.833], [8.806, 0.743, 19.376], [5.565, 3.182, 21.677], [0.323, 5.668, 23.452], [2.061, 1.708, 23.063], [10.001, 2.132, 18.884], [5.581, 0.631, 19.332], [7.268, 8.472, 18.113], [0.653, 7.014, 19.3], [0.316, 9.548, 21.957], [0.31, 0.413, 23.432], [9.068, 6.965, 23.077], [10.599, 8.655, 18.346], [7.314, 4.3, 21.974], [2.058, 9.418, 17.937], [3.812, 2.856, 23.492], [0.32, 8.111, 23.491], [8.813, 0.468, 11.963], [5.045, 2.154, 17.241], [6.612, 3.353, 15.068], [9.406, 7.593, 14.352], [3.237, 5.744, 16.488], [4.839, 3.629, 12.347], [8.934, 6.727, 12.61], [6.209, 4.617, 13.31], [7.135, 1.774, 19.227], [5.036, 4.812, 17.319], [4.805, 8.76, 13.286], [3.54, 2.53, 13.656], [3.41, 3.048, 18.378], [1.888, 6.591, 13.41], [3.484, 10.272, 13.055], [10.525, 7.802, 16.451], [0.738, 2.234, 15.653], [2.269, 5.653, 14.72], [5.263, 3.448, 16.244]]}, "run_times": ["melt and quench of 2 cells with the learned potential PET-MAD, 64 runs (163 atoms): 3,228 to 6,364 s each on 4 vCPUs (AMD EPYC, Intel Xeon).", "r²SCAN relaxation, 128 runs (163 atoms): 107 to 753 s each on 16 vCPUs (AMD EPYC, Intel Xeon).", "HSE06 single point, 4 runs (163 atoms): 547 to 902 s each on 16 vCPUs (AMD EPYC, Intel Xeon)."]}